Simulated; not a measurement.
{"defect": "a dangling bond on N, backed by two Si and one Ga", "passivant": "O in place of the N", "place": "1.1 Å into the amorphous Si₃N₄ from interface 1, the metal face, (0001), of Al₀.₂₅Ga₀.₇₅N under Si₃N₄", "stack": "Si₃N₄ on the polar faces of Al₀.₂₅Ga₀.₇₅N", "series": ["one dangling bond's passivants (at H152, a dangling bond on N, backed by two Si and one Ga) in a stack of Si₃N₄ on the polar faces of Al₀.₂₅Ga₀.₇₅N, by the passivant", "O in place of the N on the dangling bonds in a stack of Si₃N₄ on the polar faces of Al₀.₂₅Ga₀.₇₅N", "O in place of the X (X is the site's own atom), at the dangling bond that H152 leaves in a stack of Si₃N₄ on the polar faces of Al₀.₂₅Ga₀.₇₅N, and in stacks of the same bonding, by the channel's share of Al"], "model": "The clean cell has 292 atoms and is 11.5 × 11.5 Å in the plane. It repeats 12 Å of Al₀.₂₅Ga₀.₇₅N and 11 Å of amorphous Si₃N₄, with no vacuum. In the plane the Al₀.₂₅Ga₀.₇₅N has r²SCAN's lattice constant of GaN (a = 3.184 Å). About a quarter of each plane's cations are Al, at random, but its band edges are an ordered alloy's. The film is one small network of about 3.0 g/cm³, which stands in for the glass. 10% of its atoms are H, which its band edges and permittivity leave out. Interface 1 has ten Ga–N and three Al–N bonds to the film. Interface 2 has seven N–Si bonds to the film, with three threefold N atoms left unbonded to it. Both faces' bonding was chosen by counting electrons, to fill every bond and to offset the crystal's polarisation. In r²SCAN the highest filled level, which lies mostly on N in the film, is 0.5 eV over the channel's valence edge. The cell has one twofold N atom, five fourfold N atoms and one fivefold Si atom. The cell has the bonds of a model of Si₃N₄ on the polar faces of GaN. That is one of 48 networks that were annealed by switching bonds under a model of springs, with 21 H atoms on chosen sorts of site. The learned potential PET-MAD relaxed the lowest, and r²SCAN chose among eight for a low energy, a clean gap, a small field in the channel and a usual density. The cell was aged until 47 anneals and pushes with PET-MAD proposed nothing that r²SCAN put 0.01 eV lower. r²SCAN then relaxed its atoms and its period. A real interface has many local structures, and this is only one.", "method": "Plane-wave PAW DFT in our DFT code, with waves that fade out about a cutoff of 510 eV and end at 561, the one k-point (¼, ¼, ¼) and 0.01 eV of Gaussian smearing. The meta-GGA r²SCAN and the screened hybrid HSE06 each relaxed all the atoms, at a fixed lattice. The learned potential PET-MAD, which knows no charge, relaxed 12 starts of the bare defect and 17 with the passivant, and proposed their forms. Rough neutral single points, and then the relaxed states' orbitals, suggested which charges could be stable with the Fermi level between about 0.0 and 5.1 eV on HSE06's scale below. No charge past ±4 was tried, nor past ±2 in a cell that differs from the clean one only by an O atom or an added H. r²SCAN relaxed the likeliest forms, and any that were built by rule, with the charge +1, 0 or −1 when bare and +2, +1 or 0 with the passivant. HSE06 relaxed the lowest of them, and further starts. Each charge's lowest state was then solved again with a free spin and a search for lower electronic states. A charge counts only if it stays at the defect, and its periodic images are removed by this study's own solution of Komsa and Pasquarello's model for layered dielectrics. The single points are only of the charges that HSE06 holds. So small a cell can't show a shallow level. A layer's band edges are calculated apart, in the same functional on a k-mesh, and lined up by the potential at its inner atoms. They are the bulk material's, and lack a thin layer's confinement, though a monolayer's are those of the lone sheet. A crystal's have r²SCAN's shift from spin–orbit coupling, which nothing else has, and a glass's lie in the tails of its bands. No energy has vibrations or temperature.", "known_errors": "Against 10 measured activation energies of H₂'s reaction with dangling bonds and of the H's loss, with zero-point terms, HSE06 was 0.35 eV off on average (16% of their size). That missed our marks, but beat predicting no change between like cases. The others' mean misses were: HISS 0.36 eV (17%), r²SCAN 0.39 eV (18%). At the Si and Ge of a channel, its barriers counted from H₂ in the gas were on average 0.33 eV too low (21%), and its energies to free an H atom 0.48 eV too high (18%). Some of the measured barriers count from H₂ dissolved in the oxide, which could move that first error by 0.1 eV (6%) either way. Those are all in Si, SiGe, SiC or SiO₂, and no other material's, passivant's or step's energy was checked. r²SCAN's anharmonic X–H stretches were on average 2.6% from 12 measured ones, some of them on free surfaces. That failed our check, as it did no better between like cases than predicting no change. Against 10 measured levels of dangling bonds at Si and SiC under SiO₂, HSE06 was 0.58 eV off on average (28% of the gap). That failed our check, as it did no better between like cases than predicting no change. On Si its +1/0 levels were on average 0.31 eV too low (28%), and its 0/−1 levels 0.13 eV too high (12%). On SiC those of a C adatom over a second-layer C, which may not be the measured centre, were 2.01 eV too high (62%). On the hollow site, which was tried afterwards, its +1/0 level was 0.43 eV too low (13%), and its 0/−1 level 0.92 eV too high (28%). Against 46 measured levels of main-group defects in bulk crystals, placed in the middle of such stacks' channels, HSE06 gave a value for 43, and was 0.13 eV off on average (7% of the gap). That missed our marks, but beat predicting no change between like cases. Against 24 measured levels of transition metals placed likewise, HSE06 was 0.18 eV off on average (13% of the gap). That passed our check. Against 9 measured levels in insulators, which are less surely assigned, HSE06 gave a value for 7, and was 0.54 eV off on average (8% of the insulator's calculated gap), mostly too low. That missed our marks, but beat predicting no change between like cases. Against 36 measured valence offsets at insulators, HSE06 was 0.73 eV off on average (36% of their size), mostly too low. That missed our marks, but beat predicting no change between like cases. HSE06's isotropic hyperfine couplings were a median of 22% from 9 measured ones. That missed our marks, but beat predicting no change between like cases. This stack's HSE06 barrier for holes from Al₀.₂₅Ga₀.₇₅N into amorphous Si₃N₄, at its (0001) face, is 0.83 eV (19% of the latter layer's calculated gap) under one laboratory's measurement. This stack's HSE06 barrier for electrons from Al₀.₂₅Ga₀.₇₅N into amorphous Si₃N₄, at its (0001) face, is 0.70 eV (94%) over one laboratory's measurement. At the nitride's K centre (a dangling bond on Si with three N behind it), HSE06 had the neutral's spin on that Si, as measured, at 6 of 6 sites, and the measured negative U at 2 of 6 sites (with no value at 1). The mean of its two levels was 1.22 eV too low (27% of the gap). This is no independent check. A 4×4 k-mesh moved r²SCAN's formation energies of seven defects by up to 0.03 eV (about 1%) in a stack on Si that is 12 Å wide, and a Si vacancy's by 0.18 eV (about 5%) in one of 11 Å. The search for forms had one round unless the method says two, and it can miss a lower one, above all in a glass. After one round, a harder search put some charge over 0.1 eV lower in r²SCAN in 18 of 70 random defects, by 0.55 eV on average (19% of those formation energies) and up to 1.3. After two, a third round did so in 8 of 50 others, by 0.47 eV on average (23% of those formation energies) and up to 1.0. A state with fewer than two unpaired electrons had our DFT code's light search for lower electronic states, and its standard one lowered none of 180 such states. In 139 defects, VASP's r²SCAN levels on the same structures differed by 0.02 eV on average (0.8% of the first layer's HSE06 gap). In 73 cases drawn at random, a wider search from another seed found a passivated form over 0.1 eV lower in r²SCAN for 21, by up to 3.44 eV (74% of its binding energy). In 69 cases, VASP's r²SCAN binding energy on the same structures differed by 0.03 eV on average (0.5%).", "notes": ["In HSE06 the valence band of amorphous Si₃N₄ reaches into the gap of Al₀.₂₅Ga₀.₇₅N, to 0.69 eV, so a level or a Fermi level under that lies in that band.", "Bare: A level within about 1 eV of an edge of amorphous Si₃N₄ may be that of a carrier which the glass traps by itself, beside the defect.", "With the passivant: None of the other charges that were tried gave HSE06 a deep level in that range. This cell can't show a shallow level."], "conventions": "Edges, levels and orbitals count from each functional's own valence edge of Al₀.₂₅Ga₀.₇₅N, where that layer comes nearest to the bare defect. A built-in field makes that edge vary with depth, which moves any energy that changes the charge. A binding energy is what it takes to remove the passivant, and a reaction energy is negative where passivation gives energy off. An energy at an edge or at mid-gap has the Fermi level there in Al₀.₂₅Ga₀.₇₅N, and each defect in its lowest held charge. Atoms keep their numbers in the clean stack, added ones follow those, and z runs across the layers. Each near atom is at its periodic image nearest the defect, so a bond may cross the cell's edge. An IAO charge is an atom's charge in our DFT code's intrinsic atomic orbitals.", "band_edges_eV": {"HSE06": {"Al₀.₂₅Ga₀.₇₅N": {"valence": 0.0, "conduction": 3.72}, "amorphous Si₃N₄": {"valence": 0.69, "conduction": 5.13}}, "HISS": {"Al₀.₂₅Ga₀.₇₅N": {"valence": 0.0, "conduction": 4.6}, "amorphous Si₃N₄": {"valence": 0.62, "conduction": 5.89}}, "TASK": {"Al₀.₂₅Ga₀.₇₅N": {"valence": 0.0, "conduction": 3.68}, "amorphous Si₃N₄": {"valence": 0.77, "conduction": 5.28}}, "r²SCAN": {"Al₀.₂₅Ga₀.₇₅N": {"valence": 0.0, "conduction": 2.9}, "amorphous Si₃N₄": {"valence": 0.75, "conduction": 4.3}}, "G₀W₀ from HSE06, in the bulk crystal, on HSE06's scale, with no like correction to the defect's levels": {"known_error": "G₀W₀'s edges aren't shown to be better than the hybrids'. It has no vertex terms or vibrations, its gap of Si is 1.41 eV, or 26% over the 1.12 measured at room temperature, and a start from r²SCAN made seven crystals' gaps 6 to 15% narrower.", "Al₀.₂₅Ga₀.₇₅N": {"valence": -0.83, "conduction": 3.66}}}, "reaction_energy_at_mid-gap_eV": {"exchanging atoms with O₂ molecules and N₂ molecules": {"HSE06": -3.92, "HISS": -4.07, "r²SCAN": -3.78}}, "effect on the gap of Al₀.₂₅Ga₀.₇₅N": {"bare, it has a deep level in the gap; with the passivant, it is neutral across the gap": ["HSE06", "HISS", "r²SCAN"]}, "lowest_held_charges_as_the_Fermi_level_rises_through_that_gap": {"bare": {"HSE06": ["+1", "0", "−1"], "HISS": ["+1", "0", "−1"], "TASK": ["+1", "0", "−1"], "r²SCAN": ["+1", "0", "−1"]}, "passivated": {"HSE06": ["0"], "HISS": ["0"], "r²SCAN": ["0"]}}, "charge_transition_levels_eV": {"bare": {"+1/0": {"HSE06": 1.51, "HISS": 1.81, "TASK": 0.7, "r²SCAN": 0.72}, "0/−1": {"HSE06": 1.74, "HISS": 2.14, "TASK": 1.32, "r²SCAN": 1.33}}, "passivated": "No deep level was found."}, "agreement_of_the_functionals": {"all_give_the_reaction_with_the_elements_one_sign": true, "all_give_one_effect_on_the_gap": true}, "bare_at_mid-gap_in_HSE06": [{"charge": "−1", "net_spin_moment_mu_B": 0, "atoms": [{"atom": "N151", "bonds_angstrom": {"Si208": 1.729, "Si211": 1.735, "Ga148": 1.878}, "bond_angles_degrees": [107.2, 117.3, 118.7], "iao_charge": -1.08, "iao_charge_in_the_clean_stack": -0.93}], "largest_move_of_a_host_atom_angstrom": {"within 5 Å": 0.13, "beyond": 0.08}, "localised_orbitals": [{"eV": 1.21, "spin": "both", "filling": 1.0, "share_on_the_near_atoms": 0.86, "largest_shares": {"N151": 0.45, "N185": 0.11, "N253": 0.1, "N243": 0.08}}], "included_correction_for_periodic_images_eV": 0.12}], "passivated_in_HSE06": [{"charge": "0", "net_spin_moment_mu_B": 0, "atoms": [{"atom": "O293", "bonds_angstrom": {"Si208": 1.76, "Si211": 1.778, "Ga148": 1.975}, "bond_angles_degrees": [107.5, 119.3, 120.4], "iao_charge": -0.82}], "new_bonds_angstrom": {"Ga148–O293": 1.97, "Si208–O293": 1.76, "Si211–O293": 1.78}, "largest_move_of_a_host_atom_angstrom": {"within 5 Å": 0.17, "beyond": 0.03}, "included_correction_for_periodic_images_eV": 0.0, "near_atoms_angstrom": {"O293": [0.0, 0.0, 0.0], "Si208": [-1.56, -0.66, 0.48], "Si211": [0.52, 1.56, 0.67], "Ga148": [0.26, -0.4, -1.92], "N253": [-0.74, 2.56, 0.06], "N243": [-2.65, 0.52, 0.05], "N185": [1.3, -1.81, 1.54], "N169": [-1.5, -0.9, 2.13], "H186": [1.16, -2.46, 0.77], "N276": [2.13, 1.88, 0.1], "N275": [0.36, 1.53, 2.41], "N266": [-1.75, -2.28, -0.07], "N123": [0.74, 1.37, -2.47], "N130": [-1.52, -0.93, -2.48], "Si199": [-0.09, -1.75, 2.55], "H170": [-1.69, -0.12, 2.75], "Si198": [-2.34, 2.16, 0.56]}}], "charges_tried_and_not_held_with_the_passivant": {"HSE06": {"+1": "the charge or a change of bonds went elsewhere in the stack"}, "r²SCAN": {"+2": "a hole lay in the stack's own filled states, wholly or in part", "+1": "a hole lay in the stack's own filled states, wholly or in part"}}, "run_times": ["r²SCAN relaxation in our DFT code, 6 runs (291 to 292 atoms): 58 to 203 s each on 16 vCPUs (AMD EPYC).", "search of the defect's forms with the learned potential PET-MAD, 2 runs (291 atoms): 175 to 356 s each on 16 vCPUs (AMD EPYC).", "r²SCAN single point with a search for lower states in our DFT code, 4 runs (291 to 292 atoms): 116 to 161 s each on 16 vCPUs (AMD EPYC).", "r²SCAN rough single points on the proposed forms in our DFT code, 3 runs (291 atoms): 49 to 96 s each on 16 vCPUs (AMD EPYC).", "HSE06 relaxation in our DFT code (292 atoms): 342 s on 16 vCPUs (AMD EPYC).", "HSE06 single point with a search for lower states in our DFT code (292 atoms): 37 s on one H200.", "HSE06 relaxation in our DFT code, 3 runs (291 atoms): 20 to 35 s each on one H200.", "HSE06 single point with a search for lower states in our DFT code, 3 runs (291 atoms): 557 to 1,048 s each on 32 vCPUs (AMD EPYC, Intel Xeon).", "HISS single point with a search for lower states in our DFT code, 4 runs (291 to 292 atoms): 50 to 59 s each on one H200.", "TASK single point with a search for lower states in our DFT code, 4 runs (291 to 292 atoms): 129 to 194 s each on 16 vCPUs (AMD EPYC).", "r²SCAN relaxation in our DFT code, 4 runs (291 atoms): 12 to 24 s each on one H100.", "r²SCAN single point with a search for lower states in our DFT code (291 atoms): 15 s on one H100.", "HSE06 relaxation in our DFT code, 2 runs (291 atoms): 15 to 90 s each on one H100.", "HSE06 single point with a search for lower states in our DFT code (291 atoms): 36 s on one H100.", "HISS single point with a search for lower states in our DFT code (291 atoms): 75 s on one H100."]}